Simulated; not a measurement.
{"material": "amorphous Si₅₈H₄₂ at 1.776 g/cm³", "nominal_atomic_percent": {"H": 42.0, "Si": 58.0}, "how_its_cells_were_made": "Learned potentials (NEPs) cooled 6 melts of about 143 atoms (starting temperature 2100 to 2500 K) at 4.7 to 310 K/ps, at the stated density. Of several coolings of each, the amorphous one of lowest energy was annealed by the learned potential PET-MAD. The amorphous ones were 6 from NEP89. VASP, in r²SCAN+rVV10 without spin, then relaxed each glass's atoms at 0 K. Springs hindered gas molecules from forming while it was hot. The density is an input. So fast a quench leaves far more dangling bonds than a real film has, and the composition may really crystallise or unmix.", "cell": "Number 2 of 6. One cell's values scatter about the glass's.", "atoms_in_the_cell": {"H": 60, "Si": 83}, "structure": {"method": "A learned potential's quench, last relaxed in r²SCAN+rVV10 by our DFT code.", "cubic_cell_side_angstrom": 13.077, "positions_angstrom": {"H": [[7.59, 4.66, 8.02], [9.78, 6.04, 11.65], [2.41, 7.51, 0.68], [8.4, 9.94, 4.82], [6.82, 7.5, 4.93], [2.41, 11.71, 5.36], [0.32, 5.98, 5.65], [12.64, 2.26, 8.62], [2.5, 9.84, 2.61], [5.84, 3.15, 4.65], [2.05, 0.9, 8.75], [6.06, 1.11, 3.41], [4.16, 8.31, 1.46], [9.33, 8.12, 5.42], [4.33, 11.04, 1.57], [11.25, 7.47, 12.91], [10.63, 6.14, 5.29], [10.81, 6.48, 1.73], [2.41, 0.75, 6.48], [1.62, 10.79, 8.24], [8.44, 4.32, 3.36], [8.89, 2.37, 6.96], [9.27, 4.88, 6.32], [8.59, 12.79, 2.59], [11.4, 4.17, 5.13], [11.51, 3.32, 12.36], [1.89, 7.82, 6.4], [7.13, 5.97, 6.06], [3.7, 2.17, 2.42], [4.04, 0.12, 4.24], [12.41, 9.5, 3.47], [4.74, 1.19, 6.89], [1.95, 7.19, 4.03], [12.98, 4.79, 9.36], [9.2, 4.16, 12.55], [2.01, 3.22, 5.3], [5.73, 4.15, 9.09], [4.64, 8.25, 4.25], [2.4, 2.34, 11.59], [1.86, 3.31, 2.9], [1.18, 5.84, 1.92], [1.49, 3.27, 7.72], [3.44, 5.52, 0.57], [8.05, 2.21, 4.67], [5.21, 5.75, 3.84], [4.93, 4.33, 6.83], [12.23, 2.43, 1.35], [3.81, 6.16, 5.69], [2.2, 9.5, 4.74], [12.49, 5.61, 3.48], [8.25, 3.51, 10.05], [11.22, 2.86, 6.94], [8.42, 1.51, 1.9], [0.93, 2.08, 10.5], [11.99, 4.95, 7.27], [10.67, 1.49, 5.19], [10.0, 3.24, 1.75], [9.17, 7.57, 8.01], [2.79, 0.28, 2.16], [7.44, 6.38, 9.43]], "Si": [[7.24, 11.26, 11.83], [0.5, 0.52, 0.07], [5.03, 3.97, 10.4], [12.57, 8.02, 0.25], [0.68, 7.93, 9.84], [9.71, 3.63, 9.73], [10.6, 10.93, 1.59], [3.97, 8.93, 11.52], [8.94, 9.16, 1.42], [12.3, 8.73, 4.91], [10.35, 7.41, 4.6], [11.16, 0.96, 3.89], [6.31, 7.34, 9.66], [11.28, 12.39, 12.85], [0.06, 5.89, 7.12], [9.94, 11.2, 7.15], [0.47, 11.57, 7.65], [4.23, 6.63, 8.94], [3.0, 8.5, 9.4], [7.9, 3.97, 0.17], [3.9, 5.4, 6.97], [12.56, 9.71, 1.83], [6.62, 12.22, 5.76], [7.94, 1.56, 0.5], [5.68, 11.49, 2.04], [9.78, 12.25, 3.32], [4.86, 1.68, 10.58], [6.51, 9.44, 8.67], [10.12, 2.33, 7.79], [6.44, 0.53, 9.26], [10.25, 7.65, 9.04], [12.32, 7.98, 8.01], [8.73, 11.35, 5.2], [12.82, 5.74, 10.51], [5.78, 10.12, 6.43], [1.52, 8.22, 5.01], [8.16, 9.1, 12.27], [9.76, 9.44, 10.5], [11.64, 10.9, 11.05], [4.62, 4.65, 0.8], [6.38, 12.81, 0.27], [5.45, 12.9, 3.86], [6.24, 1.1, 7.0], [1.65, 10.59, 1.66], [10.95, 2.45, 11.29], [1.52, 12.77, 5.92], [8.45, 12.71, 10.15], [10.22, 0.07, 8.45], [6.83, 9.5, 2.47], [4.39, 0.72, 12.67], [0.28, 9.43, 11.61], [3.7, 2.5, 0.98], [1.94, 4.66, 8.0], [4.59, 12.12, 9.15], [4.11, 10.16, 8.0], [6.19, 7.57, 12.08], [1.12, 2.94, 4.14], [6.13, 5.08, 12.15], [2.95, 5.03, 10.15], [6.99, 2.81, 5.53], [11.25, 2.78, 2.41], [10.46, 5.77, 10.36], [5.4, 10.55, 10.63], [5.58, 7.87, 1.33], [1.65, 2.7, 12.84], [9.59, 7.05, 2.37], [9.57, 0.75, 12.05], [12.27, 12.49, 9.39], [11.98, 10.05, 6.81], [0.41, 0.66, 4.08], [7.81, 4.74, 6.56], [8.51, 10.66, 8.94], [1.27, 6.55, 0.61], [2.28, 10.37, 12.43], [1.38, 4.95, 11.98], [12.26, 4.21, 3.93], [1.38, 12.87, 2.12], [6.03, 8.7, 4.56], [12.7, 1.62, 9.97], [5.77, 5.81, 2.46], [2.96, 0.49, 9.85], [8.01, 5.21, 2.24], [2.35, 12.67, 11.93]]}}, "density": {"method": "It's an input.", "g_per_cm3": 1.78}, "pressure": {"method": "The static pressure at that density, in r²SCAN+rVV10 by our DFT code.", "known_error": "It was within 1.5 GPa of VASP's in 19 films. It depends on the quench, and isn't a prediction of a deposited film's stress.", "gpa": 0.2}, "thermal_conductivity": {"method": "Calculated by the harmonic theory of Allen and Feldman, in r²SCAN+rVV10 without spin, by our plane-wave PAW DFT code. That relaxed the cell's atoms again at its volume, to 0.003 eV/Å, and found its force constants by perturbation theory, at 500 eV and the k-point (¼, ¼, ¼). They were interpolated to 4×4×4 wavevectors. The long-ranged forces of the Born charges are left out in this cell, where the filled and empty levels at that k-point, which may be a defect's, lie within 0.5 eV, and the levels there are smeared by 0.05 eV. A mode's diffusivity sums its couplings to the others by the heat flux, and we gave that sum's delta function a Gaussian's standard deviation of 1 meV, which is four spacings of the lower half of the modes. The modes have Bose–Einstein statistics, and the structure is frozen at every temperature. Anharmonicity, the long free paths of sound waves, any electrons' heat and a film's interfaces are left out.", "known_error": "It failed its check, and can read far too low. For 17 films of silicon nitride, silicon and carbon at room temperature, it gave a median 0.7 of the measured value, and 0.4 to 1.0 for eight in ten. It told them apart no better than one constant does. Hydrogenated silicon came out at a third of the measured value, and a bulk diamond-like carbon at under a tenth. Three carbon films read 0.8 to 1.5 at room temperature, and 0.4 to 0.9 at 100 K.", "at_300_k_w_per_m_k": 0.429, "along_x_y_and_z_at_300_k_w_per_m_k": [0.392, 0.507, 0.389], "by_temperature_w_per_m_k": {"100 K": 0.272, "150 K": 0.341, "200 K": 0.383, "250 K": 0.411, "300 K": 0.429, "400 K": 0.451, "500 K": 0.463, "600 K": 0.471}}, "run_times": ["r²SCAN+rVV10 relaxation, perturbation theory and Allen–Feldman sums in our DFT code (143 atoms): 2,098 s on 16 vCPUs (AMD EPYC)."]}